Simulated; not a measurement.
{"formula": "MnFe2Ir5", "space_group": "Pbam", "property": "Mössbauer parameters", "of": {"nucleus": "193Ir"}, "method": {"name": "r²SCAN", "program": "dft", "known_error": "These runs use the DFT code's usual PAW data, as the ground state did."}, "notes": ["The hyperfine field rests on the calculated magnetic order, leaves out its orbital and dipolar parts, which can be as large, and isn't given as a value. It has hardly been tested at this nucleus, and may be several times off.", "Spin–orbit coupling is left out, which can move the gradients at and beside Ir. In our tests it moved some heavy elements' by next to nothing, and Bi's in Bi₂Se₃ by over half.", "The gradients are those of the magnetic state, whose order, uneven filling of the orbitals or slight distortion can give a site a gradient or an asymmetry that the structure's symmetry forbids.", "The remaining notes are on the crystal's structure and ground state.", "r²SCAN puts the magnetic metals Cr, Fe and Co too low in energy beside many of their compounds, so one that has been made can seem unstable, most of all where that element is among its competing phases.", "r²SCAN can give a metal moments that are too large, or that the real one lacks, and can choose the wrong order."], "values": {"sites": {"Ir1": {"isomer_shift_mm_per_s": 0.48, "quadrupole_splitting_mm_per_s": 1.95, "Vzz_1e21_V_per_m2": 12.5, "asymmetry": 0.2, "Vzz_axis": "at 34° to its shortest bond (to Mn)", "contact_hyperfine_field_T": null}, "Ir2": {"isomer_shift_mm_per_s": 0.48, "quadrupole_splitting_mm_per_s": -1.12, "Vzz_1e21_V_per_m2": -6.64, "asymmetry": 0.76, "Vzz_axis": "at 55° to its shortest bond (to Mn)", "contact_hyperfine_field_T": null}, "Ir3": {"isomer_shift_mm_per_s": 0.46, "quadrupole_splitting_mm_per_s": 1.38, "Vzz_1e21_V_per_m2": 8.46, "asymmetry": 0.59, "Vzz_axis": "at 47° to its shortest bond (to Mn)", "contact_hyperfine_field_T": null}}, "mean_isomer_shift_mm_per_s": 0.47}, "structure": {"cell": {"a": 5.343, "b": 10.634, "c": 3.837}, "sites": [["Mn", "2a", 0, 0, 0], ["Fe", "4h", 0.2317, 0.3694, 0.5], ["Ir", "2c", 0, 0.5, 0], ["Ir", "4g", 0.0218, 0.7514, 0], ["Ir", "4h", 0.2319, 0.1201, 0.5]], "relaxed_in": "r²SCAN", "starting_structure": "a calculated one from the Alexandria database"}, "ground_state": {"method": "r²SCAN", "program": "dft", "energy_above_hull_meV_per_atom": 50, "magnetic_order": "antiferromagnetic"}, "notes_on_the_results": {"notes": ["The parameters are for atoms at rest. Velocities are for the γ ray of 73 keV. The splitting has the sign of eQVzz, for the ground level's tabulated quadrupole moment Q of +751 mb (Stone, IAEA, INDC(NDS)-0833, 2021). A site's number counts its element's sites in the structure's order.", "At Ir1 the calculation gives a contact hyperfine field of size 16.1 T.", "At Ir2 the calculation gives a contact hyperfine field of size 0.8 T.", "At Ir3 the calculation gives a contact hyperfine field of size 1.2 T.", "By Löwdin's projections in the DFT code, Ir1's d orbitals hold 8.01 electrons, and dxy + dx²−y² − (dxz + dyz)/2 − dz² is −0.10, with z along the axis of Vzz; Ir2's d orbitals hold 7.99 electrons, and dxy + dx²−y² − (dxz + dyz)/2 − dz² is +0.06, with z along the axis of Vzz; Ir3's d orbitals hold 8.02 electrons, and dxy + dx²−y² − (dxz + dyz)/2 − dz² is −0.09, with z along the axis of Vzz. These counts move charge from anions to cations, so they compare only between sites with like neighbours, and to about 0.03 electron. A positive imbalance makes Vzz more positive, but uneven p orbitals, which aren't counted, often outweigh it.", "The isomer shift is against Ir metal, from the density at the nucleus by a straight line that is fitted to the measured shifts of 7 sites. So few sites make the known error itself unsure, and five of them are complex ions, which we calculated in salts of our own choice."]}, "run_times": {"this_property": ["r²SCAN single point with electric field gradients (16 atoms, 840 k-points, spin-polarised): 79 s on 16 vCPUs (Intel Xeon).", "r²SCAN single point with electric field gradients on a coarser k-mesh as a check (16 atoms, 420 k-points, spin-polarised): 79 s on 16 vCPUs (Intel Xeon).", "r²SCAN single point (16 atoms, 420 k-points, spin-polarised): 2.2 min on 16 vCPUs (Intel Xeon).", "Together these used 77 vCPU-minutes."]}}